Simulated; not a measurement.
{"formula": "FeNb3Se8S2", "space_group": "Pm", "property": "altermagnetism and spin splitting", "method": {"name": "r²SCAN+rVV10", "program": "dft", "known_error": "Its classing of a given order agreed with a second analysis for all 137 antiferromagnets in our tests, so it is as sure as the calculated order and structure."}, "notes": ["These values belong to the calculated collinear order, which may well not be the real one, and another order would have others.", "The remaining notes are on the crystal's structure and ground state.", "Without a U, r²SCAN+rVV10 can turn an insulating sulfide or selenide with moments into a metal, as r²SCAN did GaV₄S₈ in our tests, though most such metals had no gap in HSE06 either.", "r²SCAN+rVV10 can give a metal moments that are too large, or that the real one lacks, and can choose the wrong order."], "caution": "The crystal's structure or ground state is in some doubt; see the notes after the results.", "values": {"is_altermagnet": false, "largest_spin_moment_within_a_sphere_μB": 3.02}, "structure": {"cell": {"a": 9.08, "b": 3.492, "c": 10.429, "beta": 115.46}, "sites": [["Fe", "1a", 0, 0, 0], ["Nb", "1a", 0.2799, 0, 0.5522], ["Nb", "1b", 0.0958, 0.5, 0.8281], ["Nb", "1b", 0.8216, 0.5, 0.2741], ["Se", "1a", 0.0405, 0, 0.2777], ["Se", "1a", 0.3168, 0, 0.8275], ["Se", "1a", 0.5823, 0, 0.1522], ["Se", "1a", 0.7106, 0, 0.4031], ["Se", "1b", 0.0609, 0.5, 0.5475], ["Se", "1b", 0.3876, 0.5, 0.4222], ["Se", "1b", 0.5228, 0.5, 0.673], ["Se", "1b", 0.7883, 0.5, 1.001], ["S", "1a", 0.8898, 0, 0.7491], ["S", "1b", 0.1962, 0.5, 0.0742]], "relaxed_in": "r²SCAN+rVV10", "starting_structure": "a calculated one from the Materials Project"}, "ground_state": {"method": "r²SCAN+rVV10", "program": "dft", "energy_above_hull_meV_per_atom": 27, "magnetic_order": "antiferromagnetic", "kind_of_order_is_decided_in_this_method": false}, "notes_on_the_results": {"notes": ["In the calculated order, spins are parallel out to 6.98 Å, and opposed in all of the Fe–Fe pairs at 9.08 Å and in all at 9.73 Å. The real crystal's pattern can be another.", "It isn't an altermagnet, since a translation takes one spin's atoms to the other's, which makes the two spins' bands the same at every k-point. None of the orders that were searched is one.", "The remaining notes are on the crystal's structure and ground state.", "The magnetic order is undecided, since the lowest states are too close to rank with confidence."]}}